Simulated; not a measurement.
{"formula": "Ba4Al3Ge5", "space_group": "P-6m2", "property": "plasma frequency and Fermi velocity", "method": {"name": "r²SCAN", "program": "The DFT code and BoltzTraP2 26.3.1", "known_error": "In our tests on 28 metals, its plasma frequencies missed the measured ones by 13% in the median and were mostly too high, most of all in the magnets Fe and FeSn, at 1.7 and 2.6 times the measured."}, "notes": ["BoltzTraP2 interpolated the bands from 364 irreducible k-points. The sums over the Fermi surface are at 300 K, without spin–orbit coupling. The plasma frequency is Drude's, unscreened. All electrons are taken to have one mean free path λ, which isn't calculated. Correlations that make electrons heavier are left out."], "values": {"plasma_frequency_eV": 3.38, "rms_fermi_velocity_1e5_m_per_s": 5.51, "resistivity_times_mean_free_path_1e-16_ohm_m2": 24.2, "lowest_plasma_frequency_eV": 1.65, "highest_plasma_frequency_eV": 3.97, "resistivity_times_mean_free_path_along_best_axis_1e-16_ohm_m2": 17.8, "resistivity_times_mean_free_path_along_worst_axis_1e-16_ohm_m2": 88.4}, "structure": {"cell": {"a": 4.37, "c": 20.544}, "sites": [["Ba", "2g", 0, 0, 0.1263], ["Ba", "2g", 0, 0, 0.3812], ["Al", "1c", "1/3", "2/3", 0], ["Al", "2i", "2/3", "1/3", 0.2513], ["Ge", "1d", "1/3", "2/3", 0.5], ["Ge", "1e", "2/3", "1/3", 0], ["Ge", "1f", "2/3", "1/3", 0.5], ["Ge", "2h", "1/3", "2/3", 0.2533]], "relaxed_in": "r²SCAN", "starting_structure": "a calculated one, made by putting other elements into a structure from the Materials Project or the Crystallography Open Database and relaxing it with the learned potential PET-OMat"}, "ground_state": {"method": "r²SCAN", "program": "dft", "energy_above_hull_meV_per_atom": 34, "magnetic_order": "none"}, "notes_on_the_results": {"notes": ["The plasma frequency is 3.97 eV in the ab plane and 1.65 along c, with a root mean square of 3.38. On their own k-mesh, these sums have 0.41 states per eV and atom at the Fermi level.", "The resistivity times λ is 17.8 × 10⁻¹⁶ Ω m² in the ab plane and 88.4 along c, with a harmonic mean of 24.2."]}, "run_times": {"this_property": ["r²SCAN single point with band energies (12 atoms, 162 k-points, bands at 32 k-points): 31 s on 4 vCPUs (AMD EPYC).", "r²SCAN single point with band energies, 6 runs (12 atoms, 162 k-points): from 15 s (bands at 81 k-points) to 41 s (bands at 320 k-points) on 16 vCPUs, summing to 2.9 min.", "BoltzTraP2, band interpolation and Boltzmann transport, 4 runs (12 atoms, 6 bands): from 4 s (32 irreducible k-points) to 5 s (144 irreducible k-points) on 4 vCPUs (AMD EPYC), summing to 17 s.", "Together these used 50 vCPU-minutes."]}}